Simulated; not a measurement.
{"formula": "Sr3Pt7Al2", "space_group": "R-3m", "property": "electric field gradients and quadrupole couplings", "method": {"name": "r²SCAN", "program": "dft", "known_error": "These runs use's own PAW data, which differ from the ground state's."}, "notes": ["The gradients are for atoms at rest. Vzz is the tensor's principal value of largest size. A coupling is the size of eQVzz/h, for the isotope's tabulated quadrupole moment Q (Stone, IAEA, INDC(NDS)-0833, 2021). A site's number counts its element's sites in the structure's order.", "Spin–orbit coupling is left out, which can move the gradients at and beside Pt. In our tests it moved some heavy elements' by next to nothing, and Bi's in Bi₂Se₃ by over half."], "caution": "Some of these results are doubtful; see the notes after them.", "values": {"sites": {"Sr1": {"Vzz_1e21_V_per_m2": 5.05, "asymmetry": 0.0, "isotope": "87Sr", "quadrupole_coupling_size_MHz": 37.3, "highest_NQR_line_MHz": 6.21}, "Sr2": {"Vzz_1e21_V_per_m2": 0.37, "asymmetry": 0.0, "isotope": "87Sr", "quadrupole_coupling_size_MHz": 2.74, "highest_NQR_line_MHz": 0.456}, "Pt1": {"Vzz_1e21_V_per_m2": -20.3, "asymmetry": 0.0, "Vzz_axis": "along c"}, "Pt2": {"Vzz_1e21_V_per_m2": -25.2, "asymmetry": 0.36, "Vzz_axis": "at 39° to its shortest bond (to Al)"}, "Al": {"Vzz_1e21_V_per_m2": -3.08, "asymmetry": 0.0, "isotope": "27Al", "quadrupole_coupling_size_MHz": 10.9, "highest_NQR_line_MHz": 3.27}}}, "structure": {"cell": {"a": 5.636, "c": 25.147}, "sites": [["Sr", "3a", 0, 0, 0], ["Sr", "6c", 0, 0, 0.1409], ["Pt", "3b", 0, 0, 0.5], ["Pt", "18h", 0.1657, 0.8343, 0.4093], ["Al", "6c", 0, 0, 0.3327]], "relaxed_in": "r²SCAN", "starting_structure": "a guess, made by putting other elements into another crystal's structure, and relaxing or resizing it with learned potentials"}, "ground_state": {"method": "r²SCAN", "program": "dft", "energy_above_hull_meV_per_atom": 0, "magnetic_order": "none"}, "notes_on_the_results": {"notes": ["By Löwdin's projections in the DFT code, Pt1's d orbitals hold 9.08 electrons, and dxy + dx²−y² − (dxz + dyz)/2 − dz² is +0.14, with z along the axis of Vzz; Pt2's d orbitals hold 9.06 electrons, and dxy + dx²−y² − (dxz + dyz)/2 − dz² is +0.12, with z along the axis of Vzz. These counts move charge from anions to cations, so they compare only between sites with like neighbours, and to about 0.03 electron. A positive imbalance makes Vzz more positive, but uneven p orbitals, which aren't counted, often outweigh it.", "The gradient at Pt1 and Pt2 is what is left of large parts that cancel.", "At Sr1, Sr2 and Al, a coarser mesh of k-points may change the gradient by up to a quarter, or by 0.04 × 10²¹ V/m² where it is small.", "We haven't compared a gradient at Pt1 and Pt2 with measurement, so the known error doesn't cover it."]}, "run_times": {"this_property": ["r²SCAN single point with electric field gradients (12 atoms, 864 k-points): 78 s on 4 vCPUs (Intel Xeon).", "r²SCAN single point with electric field gradients on a coarser k-mesh as a check (12 atoms, 392 k-points): 56 s on 4 vCPUs (Intel Xeon).", "r²SCAN single point (12 atoms, 392 k-points): 27 s on 4 vCPUs (AMD EPYC).", "Together these used 11 vCPU-minutes."]}}